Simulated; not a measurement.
{"formula": "LaFe2Ni3", "space_group": "P6/mmm", "property": "Bader charges", "method": {"name": "r²SCAN, with Bader's analysis of the density", "program": "our DFT code", "known_error": "In our tests on over 100 crystals, our DFT code's and VASP's mean charges of an element differed by 0.01 e in the median, and by about 0.3 e at most, in perchlorates, where our DFT code's match a calculation with all the electrons."}, "notes": ["A Bader charge is not an oxidation state: in a salt it's usually smaller, and in an alloy it also counts how the atoms share the space.", "Our own script averages the atoms' charges, and gives any maximum of the density on a bond between two like atoms of a non-metal or metalloid to those atoms.", "Electrons between the atoms, as in an electride, count as an atom's unless the density has a maximum there.", "The remaining notes are on the crystal's structure and ground state.", "r²SCAN puts the magnetic metals Cr, Fe and Co too low in energy beside many of their compounds, so one that has been made can seem unstable, most of all where that element is among its competing phases.", "r²SCAN can give a metal moments that are too large, or that the real one lacks, and can choose the wrong order."], "values": {"mean_charges_e": {"La": 1.41, "Fe": 0.1, "Ni": -0.54}, "mean_basin_volumes_Å3": {"La": 20.1, "Fe": 12.7, "Ni": 14.6}}, "structure": {"cell": {"a": 5.157, "c": 3.875}, "sites": [["La", "1a", 0, 0, 0], ["Fe", "2c", "1/3", "2/3", 0], ["Ni", "3g", 0.5, 0, 0.5]], "relaxed_in": "r²SCAN", "starting_structure": "a calculated one from the Alexandria database"}, "ground_state": {"method": "r²SCAN", "program": "our DFT code", "energy_above_hull_meV_per_atom": 52, "magnetic_order": "ferromagnetic"}, "run_times": {"this_property": ["Our DFT code, r²SCAN single point with Bader charges (6 atoms, 1,300 k-points, spin-polarised): 55 s on 4 vCPUs (AMD EPYC)."]}}